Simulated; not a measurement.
{"formula": "HoCu4Cd", "space_group": "F-43m", "property": "surface energy and work function", "of": {"face": "(1 1 1)", "terminations": ["half a plane of Cd, with Cu at 0.50 Å beneath it as cut", "half a plane of Cd, with 3 Cu at 1.54 Å beneath it as cut"]}, "method": {"name": "r²SCAN on a slab", "program": "our DFT code", "known_error": "In our r²SCAN tests, work functions were 0.2 eV too low on average and up to 0.7 (37 faces of 16 crystals), and five elements' mean surface energies within 21% of measurement; compounds' are untested."}, "notes": ["The surface stress is rough: in our test on one face of a metal, it went from 0.8 to 1.9 N/m with the mesh and the thickness.", "The cut leaves half of one plane on each side, and a face that ends in a whole plane can have very different values.", "The cut breaks 27.3 Cu–Cd (2.95 Å), 13.7 Cu–Cu (2.50 Å), 13.7 Ho–Cu (2.95 Å) and 9.1 Ho–Cd (3.08 Å) bonds per nm², for the two new faces together.", "The slab's two sides differ, so its energy and stress are their means, and any pair of numbers is in the order of the terminations.", "The slab is bare and stoichiometric. A learned potential (PET-OMat) chose its cut and starting positions, from which r²SCAN relaxed it, with its middle held. A reconstruction may have been missed, and no other thickness was tried.", "The remaining notes are on the crystal's structure and ground state.", "Ho is calculated as trivalent, with its 4f electrons held in the core, so their moment and levels are left out. Its PAW file is pslibrary's, regenerated with an added f projector that was set by agreement with VASP."], "values": {"mean_surface_energy_J_per_m2": 1.57, "work_function_eV": [4.18, 3.92], "mean_tensile_surface_stress_averaged_over_directions_N_per_m": 1.4, "outer_atoms_move_out_from_slab_middle_A": [{"Cd": -0.02}, {"Cd": -0.2}]}, "structure": {"cell": {"a": 7.122}, "sites": [["Ho", "4a", 0, 0, 0], ["Cu", "16e", 0.6242, 0.6242, 0.6242], ["Cd", "4c", 0.25, 0.25, 0.25]], "relaxed_in": "r²SCAN", "starting_structure": "a measured one from the Crystallography Open Database", "slab": {"atoms": 48, "thickness_A": 16.4, "surface_cell": {"a": 5.04, "b": 8.72, "gamma": 90.0}}}, "ground_state": {"method": "r²SCAN", "program": "our DFT code", "energy_above_hull_meV_per_atom": 0, "magnetic_order_without_4f_moments": "none"}, "notes_on_the_results": {"notes": ["Another cut of this face gives 1.53 J/m², as the mean of its two sides."]}, "run_times": {"this_property": ["The learned potential PET-OMat, first guess at the structure, which DFT may not use (6 atoms): 9 s on 4 vCPUs (AMD EPYC).", "The learned potential PET-OMat, screening and relaxations of candidate slabs, 4 runs (at most 112 atoms): from 39 s (1 face) to 2.5 min (7 faces) on 16 vCPUs (AMD EPYC), summing to 4.8 min.", "Our DFT code, r²SCAN relaxation in a fixed cell, 7 runs (cell with vacuum, 4 steps): from 23 s (24 atoms, 64 k-points) to 2.5 min (48 atoms, 40 k-points) on 16 vCPUs (AMD EPYC), summing to 8.8 min.", "Our DFT code, r²SCAN single point, 10 runs: from 30 s (24 atoms, 121 k-points, cell with vacuum) to 3.9 min (48 atoms, 77 k-points, cell with vacuum) on 16 vCPUs (AMD EPYC), summing to 14 min.", "Our DFT code, r²SCAN single point, 3 runs (6 atoms): from 89 s (1,936 k-points) to 2.8 min (2,288 k-points) on 4 vCPUs (AMD EPYC), summing to 6.0 min.", "Together these used 7.8 vCPU-hours.", "These runs were for 7 cuts of its faces together."]}}